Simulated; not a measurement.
{"film": "amorphous In–Ga–Zn oxide (In:Ga:Zn = 3:1:2)", "defect": "an oxygen vacancy", "method": "Plane-wave PAW DFT in VASP 6.6.1, with the potentials In_d, Ga_d_GW, Zn, O and H, at 450 eV, in a periodic amorphous cell of about 72 metal atoms, made self-consistent at the one k-point (¼, ¼, ¼). Each run begins with a rough one in PBEsol, which in a charged cell gives a BRMIX warning, as it starts from neutral atoms. Every run is a single point at a structure that r²SCAN relaxed in our DFT code, in a cell that a learned potential had quenched. A defect's structure is a minimum from a search about one site. It needn't be the lowest there, nor its charge the stable one. The cell has one defect for about 100 O, and a uniform background cancels any charge. Its O are matched to the perfect film's by the least movement, which also names any vacant site, and a distance from the defect is from the nearest of that site and its H. r²SCAN and LAK are meta-GGAs, and HSE06 is a screened hybrid. A hyperfine coupling, as ESR or ENDOR sees it, is between the cell's one unpaired electron and a nucleus, with the atoms at rest, scalar relativity and no spin–orbit coupling. It has an isotropic (Fermi contact) part and a dipolar one, and its principal values include both. The core's polarisation is included for O, and left out for the metals. The nuclear g-factors are 5.586 for ¹H, −0.758 for ¹⁷O, 1.231 for ¹¹⁵In, 1.344 for ⁶⁹Ga and 0.350 for ⁶⁷Zn, from PySCF's table. An atom's spin is that within its own sphere, so the atoms' spins add up to less than one, and H's small sphere holds only about 37% of a neutral H atom's. The spread is the share of the atoms over which the spin lies, by the participation ratio of their spins' sizes. The pattern's standard deviation is that in field of all the ESR lines together, resolved splittings included, from the couplings of all the cell's In, Ga and H, taken as those isotopes, over all directions, at a g of 2 and in a much greater field. It isn't one line's width, and where one nucleus gives most of it, ESR may see separate lines. In, Ga and Zn count as bonded to O within 2.65, 2.35 and 2.5 Å, and to H within 2.45, 2.2 and 2.25, and H to O within 1.3.", "film's_making": "The film is modelled by 7 cubic, periodic and stoichiometric cells of 168 atoms, with no surface and no hydrogen of their own. A learned potential cooled each from a melt, at 10 K/ps from 1,900 to 700 K, at no pressure. 1 more of this film's cells was dropped for beginning to crystallise. r²SCAN relaxed the cells to zero pressure, though a cube keeps a shear stress of about 1 GPa, and aged them: it put a vacancy (neutral, and +2) or a proton at each O, or a hydride beside each metal atom, relaxed, undid that and relaxed again, and kept any form that was over 0.04 eV lower with no O–O or metal–metal bond. A wider search can still find lower ones. A sputtered or ALD film isn't made so, and its structure may differ.", "known_errors": "Such a form is almost never the stable one, and many sites have none. Of about 2,100, 99% lay over the mean of the two neighbouring charges in HSE06, and a neutral H atom by 1.7 to 3.2 eV. In eight small radicals in r²SCAN, each element's largest principal values were on average within 3% of those of PySCF with all electrons. In another, whose spin lies in a p orbital of O, r²SCAN's isotropic part there was 50% too large, and HSE06's 4%. At a Zn with spin in its d shell, the core's term that is left out can exceed the isotropic coupling. In six defects' cells in r²SCAN, four k-points moved the largest isotropic coupling by at most 3%, though in three the gap closed, so a larger cell, which wasn't tried, might not hold the electron so. LAK's and HSE06's values are at r²SCAN's structure, and would differ at their own. No second code has repeated a film.", "lab_check": "Against the largest principal values at ten nuclei, of interstitial Zn in ZnSe, H in CaF₂, muonium in MgO and the radicals ZnH, GaO and InO, HSE06's median miss was 5%, with eight within 30%, which passes our bars of 15% and three quarters. r²SCAN's was 5%, and LAK's 6%. But the only Ga and In among them, in GaO and InO, were 46 and 68% too small in HSE06, 30 and 44% in r²SCAN, and 10 and 12% in LAK. We found no measured coupling of a vacancy, or in a film.", "series": "Hyperfine couplings: oxygen vacancies in amorphous In–Ga–Zn oxide (In:Ga:Zn = 3:1:2)", "cell": {"name": "cell 2, site 148", "atoms_with_no_defect": "In36 Ga12 Zn24 O96", "side_Å": 12.87, "film's_density_g/cm³": 6.19}, "charge": "+1", "metals_about_the_vacant_site_in_the_perfect_film": "In2Ga", "atoms_within_4_Å_of_the_defect_or_described_below,_by_their_numbers_in_this_cell,_xyz_in_Å": "the vacant site: 0.00 0.00 0.00; Ga 37: 1.23 0.20 1.10; O 144: 1.77 1.33 -0.19; In 6: 0.00 -2.23 -0.01; In 11: -1.65 1.66 -0.66; O 165: 1.89 -1.64 -0.73; O 163: -1.91 1.22 1.47; O 91: -2.60 -0.20 -0.89; O 119: 0.74 1.13 2.62; O 125: -1.91 -2.45 0.73; Ga 43: -1.03 0.69 2.99; O 123: 2.41 -0.90 2.04; O 93: -0.71 -1.12 3.08; Zn 55: -3.24 -0.34 0.97; O 159: -0.57 3.36 -0.05; In 21: 3.28 0.19 -1.16; Zn 61: 1.33 3.22 0.23; Zn 51: -2.05 -1.49 -2.40; O 99: -1.11 -0.26 -3.45; O 136: -1.13 -3.09 -1.80; O 166: -1.38 2.56 -2.56; Zn 68: 1.12 -1.05 3.58; O 155: 1.25 -3.62 1.12; In 24: 2.69 -2.95 -2.30; In 15: 1.71 2.77 3.61", "about_this_form": ["This form is a separate and much higher structure, and not the next lower charge's form with one electron fewer.", "In r²SCAN this form's highest filled level lies over the conduction edge or within 0.6 eV of it, so in a larger cell the band may take its electrons.", "The perfect film here is a lower form of the cell, to which the search for this defect led."], "electrons": "one more than O²⁻, OH⁻, H⁻ and H₂ need", "spin's_spread": {"r²SCAN": 0.056, "LAK": 0.053, "HSE06": 0.047}, "atom_with_the_most_spin_in_its_sphere": {"r²SCAN": "Ga 37", "LAK": "Ga 37", "HSE06": "Ga 37"}, "nuclei,_which_are_any_H_and_the_atoms_with_the_most_spin_or_contact_density": [{"nucleus": "⁶⁹Ga of atom 37", "neighbours": "O at 1.80, 1.85 and 1.87 Å; nearest metal Zn at 2.78 Å", "from_the_defect_Å": 1.67, "in_the_perfect_film": "O at 1.82, 1.83, 1.84 and 1.87 Å; nearest metal Zn at 2.86 Å", "moved_from_there_Å": 0.28, "spin_in_s,_p_and_d": {"r²SCAN": "0.063 0.085 0.011", "LAK": "0.066 0.088 0.011", "HSE06": "0.065 0.089 0.013"}, "isotropic_coupling_MHz": {"r²SCAN": 1204, "LAK": 1267, "HSE06": 1227}, "principal_values_MHz": {"r²SCAN": [1145, 1149, 1317], "LAK": [1202, 1205, 1393], "HSE06": [1165, 1169, 1346]}}, {"nucleus": "¹⁷O of atom 165", "neighbours_(and_how_many_O_each_metal_has)": "In at 2.11 Å (4 O), In at 2.19 Å (6 O), In at 2.22 Å (6 O), In at 2.35 Å (6 O)", "from_the_defect_Å": 2.61, "in_the_perfect_film": "In at 2.12 Å (5 O), In at 2.13 Å (6 O), In at 2.17 Å (6 O), In at 2.33 Å (6 O)", "moved_from_there_Å": 0.11, "spin_in_s,_p_and_d": {"r²SCAN": "0.009 0.084 0.000", "LAK": "0.009 0.087 0.000", "HSE06": "0.010 0.086 0.000"}, "isotropic_coupling_MHz": {"r²SCAN": -79, "LAK": -82, "HSE06": -84}, "principal_values_MHz": {"r²SCAN": [-62, -63, -111], "LAK": [-66, -67, -114], "HSE06": [-66, -67, -118]}}, {"nucleus": "¹¹⁵In of atom 6", "neighbours": "O at 2.05, 2.11, 2.18 and 2.28 Å; nearest metal Zn at 2.91 Å", "from_the_defect_Å": 2.23, "in_the_perfect_film": "O at 2.09, 2.11, 2.12, 2.23 and 2.23 Å; nearest metal Zn at 2.92 Å", "moved_from_there_Å": 0.17, "spin_in_s,_p_and_d": {"r²SCAN": "0.028 0.035 0.019", "LAK": "0.027 0.038 0.018", "HSE06": "0.034 0.037 0.019"}, "isotropic_coupling_MHz": {"r²SCAN": 861, "LAK": 803, "HSE06": 937}, "principal_values_MHz": {"r²SCAN": [813, 822, 948], "LAK": [751, 758, 901], "HSE06": [885, 891, 1034]}}, {"nucleus": "¹⁷O of atom 144", "neighbours_(and_how_many_O_each_metal_has)": "Ga at 1.80 Å (3 O), Zn at 1.98 Å (4 O), In at 2.13 Å (6 O)", "from_the_defect_Å": 2.23, "in_the_perfect_film": "Ga at 1.83 Å (4 O), Zn at 2.08 Å (4 O), In at 2.18 Å (6 O), In at 2.35 Å (6 O)", "moved_from_there_Å": 0.8, "spin_in_s,_p_and_d": {"r²SCAN": "0.004 0.053 0.000", "LAK": "0.005 0.059 0.000", "HSE06": "0.005 0.052 0.000"}, "isotropic_coupling_MHz": {"r²SCAN": -39.2, "LAK": -41.3, "HSE06": -38.1}, "principal_values_MHz": {"r²SCAN": [-28.2, -28.3, -61.1], "LAK": [-30.0, -30.2, -63.7], "HSE06": [-27.1, -27.4, -59.7]}}, {"nucleus": "¹¹⁵In of atom 24", "neighbours": "O at 2.11, 2.12, 2.16, 2.19, 2.21 and 2.24 Å; nearest metal In at 3.13 Å", "from_the_defect_Å": 4.6, "in_the_perfect_film": "O at 2.09, 2.13, 2.13, 2.18, 2.22 and 2.25 Å; nearest metal In at 3.15 Å", "moved_from_there_Å": 0.03, "spin_in_s,_p_and_d": {"r²SCAN": "0.002 0.002 0.002", "LAK": "0.002 0.003 0.002", "HSE06": "0.003 0.002 0.002"}, "isotropic_coupling_MHz": {"r²SCAN": 74.2, "LAK": 65.2, "HSE06": 66.5}, "principal_values_MHz": {"r²SCAN": [70.0, 70.6, 82.1], "LAK": [60.9, 61.4, 73.4], "HSE06": [62.2, 62.6, 74.7]}}, {"nucleus": "¹¹⁵In of atom 15", "neighbours": "O at 2.15, 2.17, 2.17, 2.21, 2.24 and 2.31 Å; nearest metal Zn at 3.14 Å", "from_the_defect_Å": 4.86, "in_the_perfect_film": "O at 2.14, 2.15, 2.17, 2.22, 2.23 and 2.38 Å; nearest metal In at 3.11 Å", "moved_from_there_Å": 0.08, "spin_in_s,_p_and_d": {"r²SCAN": "0.002 0.001 0.001", "LAK": "0.002 0.001 0.001", "HSE06": "0.002 0.001 0.001"}, "isotropic_coupling_MHz": {"r²SCAN": 65.6, "LAK": 52.7, "HSE06": 57.1}, "principal_values_MHz": {"r²SCAN": [64.0, 64.3, 68.6], "LAK": [51.0, 51.3, 56.0], "HSE06": [55.4, 55.7, 60.3]}}], "ESR_pattern's_standard_deviation_mT": {"whole": {"r²SCAN": 101.7, "LAK": 97.6, "HSE06": 108.7}, "without_the_nucleus_that_adds_most": {"r²SCAN": 50.0, "LAK": 51.7, "HSE06": 50.4}}, "run_times": ["r²SCAN single point with spin, and hyperfine couplings, in VASP (167 atoms): 1,723 s on 16 vCPUs (Intel Xeon).", "LAK single point with spin, and hyperfine couplings, in VASP (167 atoms): 1,896 s on 16 vCPUs (AMD EPYC).", "HSE06 single point with spin, and hyperfine couplings, in VASP (167 atoms): 2,901 s on 32 vCPUs (AMD EPYC)."]}